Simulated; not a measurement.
{"formula": "PdPt2In4", "space_group": "R-3m", "property": "optical response and colour of a metal", "method": {"name": "r²SCAN", "program": "dft", "known_error": "In our tests on 21 metals, its reflectance near 633 nm missed the measured one by 4 percentage points in the median, but by 19 to 28 in copper, TiN and AuAl₂, and in an earlier test by 38 in VN."}, "notes": ["The spectrum is that of independent particles, without local fields or spin–orbit coupling. The free electrons' damping isn't calculated, but taken as 0.1 eV. The transitions between bands are smeared by 0.1 eV, and their lifetimes, which would smooth peaks and dips, are left out.", "A reflectance is a flat surface's at normal incidence, and the colour is that of its mirror reflection in daylight. They and ε are means over polarisations. The film is free-standing and has that mean ε, and the sunlight is AM1.5G. The sphere is far smaller than the wavelength, and a value for a range is a mean over photon energy. The dip is the lowest clear local minimum from 390 to 750 nm, and its place is only rough.", "The lowest plasmon is taken as the first energy at which ε₁ rises through zero with an ε₂ under 2, or under 5 if that zero is sharp. The strongest peak of energy loss can lie far higher. Over 8 eV ε₁ often grazes zero, so the plasmon can be many eV wide, and another zero could have counted. Its energy hasn't been tested against measurement."], "values": {"unscreened_plasma_energy_of_free_electrons_eV": 6.15, "least_unscreened_plasma_energy_over_polarisations_eV": 5.41, "polarisation_of_plasmon_and_onset": "across c", "lowest_plasmon_eV": 10.21, "interband_onset_eV": null, "reflectance_percent": {"450 nm": 52, "550 nm": 58, "633 nm": 61, "650 nm": 62}, "permittivity_at_633_nm": {"ε1": -8.8, "ε2": 11}, "dip_in_reflectance": {"wavelength_nm": 440, "reflectance_percent": 51}, "interband_ε2": {"0.5 eV": 100, "0.75 eV": 59, "1 eV": 32, "1.25 eV": 18, "1.5 eV": 14, "2 eV": 11, "3 eV": 13, "5 eV": 4.9}, "plasmonic_quality_−ε1/ε2_at_633_nm": 0.78, "colour_CIELAB": {"L*": 81, "a*": 0, "b*": 5, "C*": 5}, "sunlight_absorbed_by_an_opaque_piece_percent": 29, "daylight_through_a_10_nm_film_percent": 35, "width_of_hyperbolic_range_eV": 0.0, "absorption_of_a_small_sphere_in_water_um2_per_um3": {"400 to 700 nm": 20, "700 to 1350 nm": 4.4}, "mean_interband_ε2_from_800_to_2500_nm": 40}, "structure": {"cell": {"a": 4.22, "c": 28.801}, "sites": [["Pd", "3a", 0, 0, 0], ["Pt", "6c", 0, 0, 0.0963], ["In", "6c", 0, 0, 0.1974], ["In", "6c", 0, 0, 0.3817]], "relaxed_in": "r²SCAN", "starting_structure": "a calculated one from the Alexandria database"}, "ground_state": {"method": "r²SCAN", "program": "dft", "energy_above_hull_meV_per_atom": 78, "magnetic_order": "none"}, "notes_on_the_results": {"notes": ["The free electrons' plasma energy is 6.15 eV (6.5 across c and 5.4 along c). The plasmon is given for light polarised across c, where the crystal conducts best. With the transitions between bands, the lowest plasmon lies at 10.21 eV, where that polarisation's ε₁ rises through zero and ε₂, with the free electrons' part, is 2.0.", "For light polarised across c, the ε₂ of the transitions between bands is already over 1 at 0.3 eV, the lowest energy that is looked at, so no onset is given. A clear window, in which it stays under 1 just above the plasmon, is looked for only where the plasmon lies under 5 eV.", "At 633 nm, by axis, ε is −13 + 13i across c and −0.39 + 8.2i along c. Depending on the polarisation, it reflects 71% across c and 40% along c, a contrast of 31 points.", "The absorption of a small sphere of it in water has no strong, clear peak between 0.5 and 5 eV, but rises to 106 μm² per μm³ by 5 eV. The sphere's plasmon needs ε₁ near −3.5 and a small ε₂.", "From 1.98 eV to 3.03 eV, ε₁ is negative for one polarisation and positive for another. But to count as hyperbolic it has to be larger in size than ε₂ in both, and no such range is 0.05 eV wide. Within that stretch it comes nearest at 2.16 eV, where ε is −11 + 11i across c and 2.9 + 11i along c."]}, "run_times": {"this_property": ["r²SCAN single point with independent-particle optics (7 atoms, 400 k-points, 113 bands, k·p interpolation between the k-points): 89 s on 4 vCPUs (AMD EPYC)."]}}